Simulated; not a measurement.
{"formula": "CuSnIrS4", "space_group": "Imma", "property": "lattice thermal conductivity", "of": {"temperature_K": 600}, "method": {"name": "the phonons' Boltzmann equation with three-phonon, four-phonon and isotope scattering, and wave-like tunnelling between branches, on forces from r²SCAN", "program": "The DFT code, phono3py 4.13 and FourPhonon 1.3, with our own scripts for the force constants", "known_error": "In our test of r²SCAN near 300 K on 44 crystals that are bonded in three dimensions, it lay typically 13% above single crystals' measured values and 50% above polycrystals', and one in ten was off by a factor of 2."}, "notes": ["The crystal is taken as perfectly ordered, and any mixing of its elements on one kind of site, as in a solid solution, would usually lower the conductivity, and greatly if their masses differ widely.", "The conductivity is a mean over directions, for the perfect lattice as it is at 0 K, whether or not that survives to this temperature.", "The force constants were fitted to the forces in 100 randomly displaced supercells, with Born charges found by perturbation theory with r²SCAN.", "The strongest bonds set the cubic forces' share, which says little of a loosely held atom.", "The carriers' medians are weighted by the heat that each mode carries, and that of the free path needn't be the product of the other two. These medians follow whichever modes still carry the heat, so more scattering can raise them.", "Branches are counted from the lowest at each wavevector.", "The phonons' mesh has 490 wavevectors, and a listed mode's share of the heat is that of all its equivalent wavevectors together. The modes nearest Γ also stand for the longer waves that the mesh misses, so their shares, and those of the lowest frequencies, depend on the mesh. The four-phonon rates are sampled at random, so the lifetime and share of a mode that is scattered mostly that way can be far off.", "Tunnelling between branches is in the conductivity, and is left out of the shares of the heat and of the medians.", "An element's sites are numbered in the order in which the structure lists them.", "Wavevectors q are in the reciprocal axes of the conventional cell.", "The values leave out spin–orbit coupling.", "The remaining notes are on the crystal's structure and ground state.", "r²SCAN puts Cu's and Ag's filled d levels too high, so such a compound's gap is typically 0.6 to 1.1 eV too narrow, and can close."], "caution": "Some of these results are doubtful; see the notes after them.", "structure": {"cell": {"a": 7.199, "b": 7.225, "c": 10.12}, "sites": [["Cu", "4e", 0, 0.25, 0.6223], ["Sn", "4c", 0.25, 0.25, 0.25], ["Ir", "4a", 0, 0, 0], ["S", "8h", 0, 0.0011, 0.7647], ["S", "8i", 0.2207, 0.25, 0.0003]], "relaxed_in": "r²SCAN", "starting_structure": "a calculated one from the Alexandria database"}, "values": {"conductivity_W_per_m_K": 3.3, "conductivity_by_axis_W_per_m_K": {"a": 3.0, "b": 3.7, "c": 3.2}, "isotopically_pure_conductivity_W_per_m_K": 3.3, "conductivity_in_100_nm_grains_W_per_m_K": 2.2, "conductivity_by_axis_within_one_100_nm_grain_W_per_m_K": {"a": 2.0, "b": 2.5, "c": 2.1}, "frequency_below_which_heat_is_carried_in_100_nm_grains_cm-1": {"50%": 55, "90%": 143}, "percent_of_heat_by_the_lowest_three_branches_in_100_nm_grains": 78, "lattice_thermal_diffusivity_mm2_per_s": 1.5, "isochoric_heat_capacity_MJ_per_m3_K": 2.14, "heat_carriers": {"median_free_path_nm": 40, "median_speed_km_per_s": 2.6, "median_lifetime_ps": 15, "percent_of_heat_capacity_that_carries_half_the_heat": 0.64}, "frequency_below_which_heat_is_carried_cm-1": {"50%": 44, "90%": 121}, "percent_of_heat_by_frequency_cm-1": {"0 to 20": 13, "20 to 40": 29, "40 to 60": 29, "60 to 80": 15, "80 to 100": 2, "100 to 120": 2, "120 to 140": 4, "140 to 160": 1, "160 to 180": 0, "over 180": 5}, "percent_of_heat_by_branch": {"1": 34, "2": 38, "3": 13, "4": 0, "5": 0, "6": 0, "7 to 42": 13}, "modes_that_carry_the_most_heat": [{"branch": 1, "at": "q = (1/7, 0, 0)", "equivalent_wavevectors": 2, "frequency_cm-1": 17, "speed_km_per_s": 2.5, "lifetime_ps": 170, "percent_of_heat": 4.3}, {"branch": 2, "at": "q = (0, 1/7, 1/5)", "equivalent_wavevectors": 4, "frequency_cm-1": 26, "speed_km_per_s": 2.8, "lifetime_ps": 71, "percent_of_heat": 3.6}, {"branch": 2, "at": "q = (1/7, 0, 1/5)", "equivalent_wavevectors": 4, "frequency_cm-1": 26, "speed_km_per_s": 2.6, "lifetime_ps": 57, "percent_of_heat": 2.7}, {"branch": 2, "at": "q = (0, 0, 1/5)", "equivalent_wavevectors": 2, "frequency_cm-1": 20, "speed_km_per_s": 3.0, "lifetime_ps": 76, "percent_of_heat": 2.6}, {"branch": 1, "at": "q = (0, 1/7, 0)", "equivalent_wavevectors": 2, "frequency_cm-1": 17, "speed_km_per_s": 2.5, "lifetime_ps": 94, "percent_of_heat": 2.4}, {"branch": 2, "at": "q = (1/7, 1/7, 1/5)", "equivalent_wavevectors": 8, "frequency_cm-1": 34, "speed_km_per_s": 2.9, "lifetime_ps": 23, "percent_of_heat": 2.3}, {"branch": 1, "at": "q = (1/7, 1/7, 1/5)", "equivalent_wavevectors": 8, "frequency_cm-1": 30, "speed_km_per_s": 2.7, "lifetime_ps": 26, "percent_of_heat": 2.3}, {"branch": 2, "at": "q = (0, 1/7, 0)", "equivalent_wavevectors": 2, "frequency_cm-1": 20, "speed_km_per_s": 3.0, "lifetime_ps": 58, "percent_of_heat": 2.1}], "heat_capacity_weighted_anharmonic_linewidth_percent_of_frequency": 3.4, "that_linewidth_without_four_phonon_scattering_percent": 1.7, "cubic_forces_at_classical_thermal_displacements_percent_of_harmonic": 21, "four_phonon_percent_of_heat_carrying_phonons_scattering": 18, "tunnelling_percent_of_conductivity": 8}, "ground_state": {"method": "r²SCAN", "program": "dft", "energy_above_hull_meV_per_atom": 0, "magnetic_order": "none"}, "notes_on_the_results": {"notes": ["The conductivity would be 37% higher without four-phonon scattering, and unchanged in the relaxation-time approximation. The rise without four-phonon scattering is more than those collisions' share suggests, partly since it rests on modes with little other scattering, which are sampled coarsely.", "Our own correction for the longest sound waves, which phono3py's mesh samples poorly, gives 15% of the conductivity.", "The grains' walls are taken to scatter every phonon. The conductivity in grains includes 0.26 W/(m K) of tunnelling, which was calculated again with the walls' scattering added to the modes' widths. The values by axis within one grain include tunnelling.", "Tunnelling isn't calculated again for the mean values without four-phonon scattering and with one isotope of each element, but is held at 0.26 W/(m K).", "By the fitted force constants, the lowest optical mode at Γ is 79 cm⁻¹, with 75% of its kinetic energy on Sn, 13% on S (11% on S1) and 12% on Ir; and the lowest mode of the waves that double the cell, at q = (0, 1/2, 1/2), is 56 cm⁻¹, moving the atoms mostly along a, with 56% of its kinetic energy on Sn, 21% on S (16% on S1), 12% on Ir and 12% on Cu. A mode can be low because its atoms are heavy, so these shares needn't show which atom is held most loosely.", "A separate calculation of its harmonic spectrum, by frozen waves, found no imaginary mode at its own wavevectors."]}, "run_times": {"this_property": ["Drawing of randomly displaced supercells: 1 s on 4 vCPUs (AMD EPYC).", "r²SCAN single point, 104 runs: from 8 s (42 atoms, 9 k-points) to 34 s (70 atoms, 16 k-points) on 16 vCPUs (AMD EPYC), summing to 29 min.", "r²SCAN DFPT permittivity and Born charges with their ground state (14 atoms, 108 k-points, further k-points of its own for the field's response): 48 s on 16 vCPUs (AMD EPYC).", "phono3py and FourPhonon, phonon Boltzmann transport with three-phonon scattering and randomly sampled four-phonon processes, after a fit of force constants to given forces (14 atoms, 490 three-phonon q-points): 3.2 min on 16 vCPUs (Intel Xeon).", "Together these used 8.8 vCPU-hours."]}}